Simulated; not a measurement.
{"formula": "AgTe2S", "space_group": "Cm", "property": "plasma frequency and Fermi velocity", "method": {"name": "r²SCAN+rVV10", "program": "The DFT code and BoltzTraP2 26.3.1", "known_error": "In our tests on 28 metals, its plasma frequencies missed the measured ones by 13% in the median and were mostly too high, most of all in the magnets Fe and FeSn, at 1.7 and 2.6 times the measured."}, "notes": ["BoltzTraP2 interpolated the bands from 608 irreducible k-points. The sums over the Fermi surface are at 300 K, without spin–orbit coupling. The plasma frequency is Drude's, unscreened. All electrons are taken to have one mean free path λ, which isn't calculated. Correlations that make electrons heavier are left out."], "structure": {"cell": {"a": 7.971, "b": 3.872, "c": 7.11, "beta": 109.28}, "sites": [["Ag", "2a", 0, 0, 0], ["Te", "2a", 0.2708, 0, 0.7707], ["Te", "2a", 0.5169, 0, 0.4714], ["S", "2a", 0.6566, 0, 0.2173]], "relaxed_in": "r²SCAN+rVV10", "starting_structure": "a calculated one from the Alexandria database"}, "values": {"plasma_frequency_eV": 3.11, "rms_fermi_velocity_1e5_m_per_s": 5.52, "resistivity_times_mean_free_path_1e-16_ohm_m2": 29.0, "lowest_plasma_frequency_eV": 1.37, "highest_plasma_frequency_eV": 4.06, "resistivity_times_mean_free_path_along_best_axis_1e-16_ohm_m2": 17.2, "resistivity_times_mean_free_path_along_worst_axis_1e-16_ohm_m2": 121}, "ground_state": {"method": "r²SCAN+rVV10", "program": "dft", "energy_above_hull_meV_per_atom": 85, "magnetic_order": "none"}, "notes_on_the_results": {"notes": ["The plasma frequency is 4.06 eV along b, 3.27 at 14° from [101] and 1.37 at 7° from [10−1], with a root mean square of 3.11. On their own k-mesh, these sums have 0.31 states per eV and atom at the Fermi level.", "The resistivity times λ is 17.2 × 10⁻¹⁶ Ω m² along b, 27.0 at 15° from [101] and 121 at 8° from [10−1], with a harmonic mean of 29.0."]}, "run_times": {"this_property": ["r²SCAN+rVV10 single point with band energies (4 atoms, 480 k-points, bands at 202 k-points): 28 s on 4 vCPUs (Intel Xeon).", "r²SCAN+rVV10 single point with band energies, 2 runs (4 atoms, 480 k-points): 13 s (bands at 608 k-points) and 14 s (bands at 320 k-points) on 16 vCPUs (Intel Xeon).", "BoltzTraP2, band interpolation and Boltzmann transport, 2 runs (4 atoms, 3 bands): 3 s (202 irreducible k-points) and 4 s (608 irreducible k-points) on 4 vCPUs (AMD EPYC).", "Together these used 9.5 vCPU-minutes."]}}